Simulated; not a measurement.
{"formula": "PbBr2", "space_group": "Pnma", "property": "the gap in a hybrid whose exact exchange follows the crystal's screening at every distance", "method": {"name": "a range-separated dielectric-dependent hybrid, starting from the crystal as relaxed in r²SCAN+rVV10", "program": "dft", "run_in": "DD-RSH-CAM with spin–orbit coupling", "in_general": "DD-RSH-CAM (Chen et al., 2018, Phys. Rev. Materials 2, 073803) has full exact exchange at short range, and at long range a share 1/ε∞, by r²SCAN. Elements beyond Ni bring spin–orbit coupling, except beside some lanthanides. Zero-point motion is omitted. On 37 semiconductors without O or Cu, at measured cells, its mean error was 0.16 eV, and plain HSE06's 0.22. Many oxides' gaps are 0.5 to 1 eV too wide. The DFT code gives the permittivity, the screening and the levels. Our own scripts fit the range, and find the band edges, taking levels between the k-mesh's points from a like hybrid of shorter range."}, "structure": {"cell": {"a": 8.004, "b": 4.725, "c": 9.581}, "sites": [["Pb", "4c", 0.2344, 0.25, 0.0895], ["Br", "4c", 0.0172, 0.25, 0.8384], ["Br", "4c", 0.1419, 0.25, 0.4206]], "relaxed_in": "r²SCAN+rVV10", "starting_structure": "a measured one from the Crystallography Open Database"}, "values": {"band_gap_by_DD-RSH-CAM_in_eV": 4.05, "excess_of_the_least_direct_gap_over_the_band_gap_by_DD-RSH-CAM_in_eV": 0.09, "electronic_permittivity_by_r²SCAN": 5.56, "inverse_range_of_the_screening_in_Å⁻¹": 1.19}, "notes_on_the_results": {"notes": ["The DFT code calculated the crystal as relaxed in r²SCAN+rVV10, with no atom moved, and made its orbitals self-consistent in the dielectric-dependent hybrid DD-RSH-CAM. Here its share of exact exchange falls from 100% at short range to 18.0% at long range, and the rest is PBE's. The share is half way down when two electrons are 0.40 Å apart.", "The share at long range is the inverse of the electronic permittivity, which by perturbation theory in r²SCAN is 5.56, the mean of the principal values 5.32, 5.54 and 5.82.", "The inverse range, μ = 1.19 Å⁻¹, is fitted to the screening, as calculated at 1520 wavevectors in the random-phase approximation on r²SCAN's bands.", "Band gap in DD-RSH-CAM, with spin–orbit coupling: 4.05 eV, indirect, from a point near k = (0, 0.33, 0) to Γ. The least direct gap is 4.14 eV, at a point near k = (0, 0, 0.11). Without the coupling the band gap is 4.65 eV. The change that the coupling makes was found on a coarser k-mesh. Here k is in the reciprocal axes of the conventional cell."]}, "run_times": {"this_calculation": ["r²SCAN DFPT permittivity and Born charges with their ground state (12 atoms, 45 k-points, 96-point k-mesh for the field's response in a reduced basis): 2.6 min on 16 vCPUs (Intel Xeon).", "RPA@r²SCAN dielectric matrix at one q-point with its ground state (12 atoms, 2 k-points, 1,512 empty bands, 150 eV screening cutoff): 62 s on 16 vCPUs (Intel Xeon).", "DD-RSH-CAM single point, 2 runs (12 atoms): 36 s (16 k-points) and 43 s (18 k-points) on 16 vCPUs.", "DD-RSH-CAM's screened stand-in single point with band energies, 2 runs (12 atoms): 2.6 min (18 k-points, bands at 13 k-points) and 4.6 min (16 k-points, bands at 11 k-points) on 16 vCPUs.", "r²SCAN+SOC single point with band energies (12 atoms, 24 k-points, with a search for the band edges over many further k-points): 5.5 min on 16 vCPUs (AMD EPYC).", "DD-RSH-CAM+SOC single point (12 atoms, 18 k-points): 4.2 min on 16 vCPUs (Intel Xeon).", "DD-RSH-CAM's screened stand-in+SOC single point with band energies (12 atoms, 18 k-points, bands at 4 k-points): 25 min on 16 vCPUs (AMD EPYC).", "Together these used 12 vCPU-hours."]}}